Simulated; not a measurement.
{"film": "amorphous In–Zn oxide (In:Zn = 1:1)", "defect": "one N in place of an O", "series": "N atoms in place of O in amorphous In–Zn oxide (In:Zn = 1:1), from site to site", "method": "Plane-wave PAW DFT in our DFT code, at the one k-point (¼, ¼, ¼) and at the film's own fixed lattice. r²SCAN found the structures, with the middle of a smooth cutoff at 330 eV in the searches and then at 540 eV. HSE06, DD-PBE0 and HISS are single points at those structures, at 510 eV. DD-PBE0 has 1/ε∞ = 0.248 of exact exchange, by the film's calculated ε∞, and HISS is a double range-separated hybrid. An even number of electrons was relaxed without spin, and then tested for a lower magnetic state in r²SCAN, but not in the hybrids. \"HSE06, relaxed\" is no single point, but has each structure converged again in HSE06. At each charge DFT relaxed starting structures about the site. Where a first round of those gave a form of the wanted sort, with an even number of electrons, a learned potential proposed more. The lowest form of that sort was taken, which needn't be the lowest in the cell. Where hops were searched, it then settled, step by step, into any lower minimum that it reaches with its charge kept, either over less than 0.2 eV or, if that minimum is no hop away, by a way no higher than its lowest hop. The film wasn't annealed about it. At −1 it's the ion N³⁻ at the chosen O's site, or within 2.5 Å of it. At 0 that N has one hole, and at +1 it's bonded to a neighbouring O, wherever the two then lie. A lone N with two holes, or one that is bonded to several O, wasn't searched. A single hole counts as trapped if two atoms have at least 0.45 of its spin in r²SCAN, by Hirshfeld's moments. r²SCAN tends to spread a hole, and to distort the film too little about it. It may find none where a hybrid would, and the hybrids' single points may bind one too weakly. That, or a missed form, would make the correlation energy U too low. A formation energy has the Fermi level at the same method's conduction edge, counts N from ½N₂ and O from ½O₂ at rest, and has Kumagai and Oba's correction for a charge's images. A level (q/q′) is the Fermi level at which those charges' lowest forms tie. Unless they say otherwise, levels are counted from the same method's conduction edge in the perfect cell, with its atoms at rest, so a positive one is in the band. The valence edge is that cell's highest filled level, and a level under it means that the holes would rather be in the band. Two charges' forms may lie at different places, and what is calculated from both then includes the energy of that move. The edges are from a 2×2×2 mesh through Γ. Electrons that spread over more than a quarter of the atoms are the band's, and give no value. Atoms' charges and spins, lengths and harmonic wavenumbers are r²SCAN's, the last with all but the defect's own atoms held. A free energy adds the ideal gases, those atoms' modes and an O₂'s spin states, less the chosen O's three modes for each O of the film that those atoms include or replace, and no other change in the film's vibrations or edges. To see whether the glass itself had relaxed, each of r²SCAN's forms was undone and relaxed, which can miss a gain. A form one hop away wasn't, and may include one. It's the end of a hop that was recorded, and others may end lower. In, Ga and Zn count as bonded to O, F or N within 2.65, 2.35 and 2.5 Å, and to Cl within 0.35 more. Two anions are bonded within 2.1 Å, or 2.3 with Cl. A metal's count of O leaves out an added O₂. Its bond to O is broken or made if it passes that length by 0.15 Å on both sides. Coordinates are in Å from the middle of the defect's anions, or from the O that has most of a lone hole, as are a form's distances to the chosen site and to other forms. The film's change leaves out any atom that is added or taken out, with its bonds.", "film's_making": "The film is modelled by 7 cubic, periodic and stoichiometric cells of 162 atoms, with no surface and no hydrogen of their own. A learned potential cooled each from a melt, at 10 K/ps from 1,900 to 700 K, at no pressure. 5 more of this film's cells were dropped for beginning to crystallise. r²SCAN relaxed the cells to zero pressure, though a cube keeps a shear stress of about 1 GPa, and aged them: it put a vacancy (neutral, and +2) or a proton at each O, or a hydride beside each metal atom, relaxed, undid that and relaxed again, and kept any form that was over 0.04 eV lower with no O–O or metal–metal bond. A wider search can still find lower ones. A sputtered or ALD film isn't made so, and its structure may differ.", "known_errors": "At 30 sites of ten such defects in three compositions, r²SCAN's search was repeated with up to twice the starts and other random shakes. Of their 55 forms, 51 kept their energy within 0.05 eV. The other four differed by 0.3 to 0.5 eV (20 to 35% of r²SCAN's mean gap), two each way, so a search can miss a lower form. In cells four times as large, relaxed again in r²SCAN at the lower cutoff and with no new search, 55 formation energies moved by 0.13 eV, and 39 levels by 0.12 (root mean squares; both about 9% of that gap). Those of charged added O, of two holes and of two trapped electrons moved by up to 0.5. At the same structures, 16 r²SCAN levels differed in VASP by 0.04 eV, and 47 formation energies by 0.08 (root mean squares; 3 and 6% of that gap). From each method's conduction edge, 27 two-electron levels of added O, and of N, F or Cl in an O's place, lay on average 0.60 eV higher in r²SCAN than in the RPA with G₀W₀'s edge, and 0.42 higher in HSE06 (20 and 14% of G₀W₀'s gap). DD-PBE0's and HISS's differed from the RPA's by 2 and 4% of it (root mean squares).", "lab_check": "No energy or level of this defect in an amorphous film was compared with a measurement, so those and their trends with composition are unchecked. In crystals, the enthalpies of making Zn₃N₂, GaN and InN from their metals' oxides and N₂, with O₂ given off, were compared with measured ones, at 298 K and with r²SCAN's harmonic modes. HSE06's were 8% too low (0.39 eV for each N; a root mean square), which misses our bar of 0.2 eV, DD-PBE0's 8%, r²SCAN's 6% and HISS's 3%. HSE06's changes between metals were off by 22% of the measured changes, within our bar of 50%. In crystalline ZnO, the (0/−1) level's depth under the conduction edge was compared with a measured optical threshold. HSE06's was 45% too shallow (0.95 eV), which misses our bar of 0.3 eV, r²SCAN's 72%, DD-PBE0's 30% and HISS's 27%, though a threshold can overstate a level's depth. There HSE06 puts most of the neutral form's hole on N, as is observed. The level's change between oxides is unchecked. HSE06's gap of amorphous InGaZnO₄ is 21% under measured ones, and DD-PBE0's and HISS's are 8 to 9% over.", "cell": {"atoms": "In36 Zn36 O90", "side_Å": 12.68, "film's_density_g/cm³": 6.32}, "site": "cell 3, site 139 (In3Zn), an O that was chosen at random, apart from its cell's others", "that_O_in_the_perfect_film": {"its_metals_(and_how_many_O_each_has)": "Zn at 1.97 Å (4 O), In at 2.17 Å (6 O), In at 2.17 Å (6 O), In at 2.22 Å (5 O)", "Bader_charge_e": -1.3, "electron's_potential_energy_over_the_mean_at_O_eV": 0.01, "atoms_within_3.5_Å_of_it_xyz": "O 0.00 0.00 0.00; Zn -1.63 0.85 0.70; In -0.24 0.90 -1.96; In -0.04 -2.10 -0.54; In 2.22 0.10 0.12; O 1.81 1.48 -1.38; O 0.05 -1.15 -2.51; O -2.23 1.44 -1.19; O 0.07 -2.52 1.54; O 2.18 -1.98 -0.35; O 1.85 2.03 1.39; O -2.80 -0.54 1.42; O -1.33 1.64 2.43; Zn -1.44 -1.60 2.45; Zn 0.52 1.90 2.85; In 1.12 3.30 -0.17"}, "cell's_gap_eV": {"r²SCAN": 0.83, "HSE06": 1.87, "DD-PBE0": 2.53, "HISS": 2.76, "HSE06, relaxed": 1.94}, "calculated_static_permittivity_in_the_correction": 14.6, "charges": [{"charge": "+1", "starting_structures": "33", "it_is": "N bonded to an O", "bonds": ["O–N at 1.542 Å"], "its_anions": [{"atom": "O", "its_metals_(and_how_many_O_each_has)": "Zn at 2.03 Å (4 O), Zn at 2.11 Å (4 O), In at 2.17 Å (6 O), Zn at 2.34 Å (5 O)", "Bader_charge_e": -0.93}, {"atom": "N", "its_metals_(and_how_many_O_each_has)": "Zn at 2.14 Å (4 O), In at 2.16 Å (4 O), In at 2.20 Å (5 O)", "Bader_charge_e": -0.94}], "from_the_chosen_site_Å": 0.78, "film's_change": {"furthest_move": "O by 1.95 Å", "move_over_0.5_Å": "5 O and 4 Zn", "bonds_broken": "2 In–O and 3 Zn–O", "bonds_made": "1 In–O and 7 Zn–O"}, "atoms_within_3.5_Å_xyz": "O -0.48 -0.56 0.24; N 0.48 0.56 -0.24; Zn -1.51 1.28 0.07; In 0.58 -2.03 -0.96; Zn -0.05 -1.10 2.15; In 0.28 1.17 -2.35; In 2.62 0.34 -0.25; O -1.01 1.87 1.82; O 0.94 -2.55 1.19; Zn -2.57 -1.57 0.02; O 0.53 -0.93 -2.83; Zn 0.90 1.97 2.24; O -1.71 1.89 -1.83; O -3.21 0.23 -0.29; O -1.58 -2.58 -1.38; O 2.76 -1.76 -0.89; O 2.33 1.70 -1.79; O 1.28 0.18 3.20; O 2.35 2.35 0.95", "its_own_atoms'_wavenumbers_cm⁻¹": [788, 520, 431, 386, 362, 250], "highest_filled_Kohn–Sham_level,_where_it's_over_the_valence_edge_and_lies_at_the_defect,_from_the_conduction_edge_eV": {"r²SCAN": -0.23, "HSE06": -1.13, "DD-PBE0": -1.79, "HISS": -1.98, "HSE06, relaxed": -1.14}, "formation_energy_eV": {"r²SCAN": 5.47, "HSE06": 5.44, "DD-PBE0": 5.75, "HISS": 5.99, "HSE06, relaxed": 5.46}, "of_which_the_images'_correction_in_r²SCAN_eV": 0.07, "to_add_for_a_free_energy_eV": {"against": "1 bar of N₂ and 0.2 bar of O₂"}}, {"charge": "0", "starting_structures": "7, of which 2 shared their charge with a band, or had no bond to hold it", "its_anions": [{"atom": "N", "its_metals_(and_how_many_O_each_has)": "Zn at 1.97 Å (3 O), In at 2.19 Å (5 O), In at 2.21 Å (5 O), In at 2.27 Å (5 O)", "Bader_charge_e": -1.22, "spin": 0.65}], "atoms_with_at_least_0.1_of_the_hole's_spin": [{"atom": "N", "its_metals_(and_how_many_O_each_has)": "Zn at 1.97 Å (3 O), In at 2.19 Å (5 O), In at 2.21 Å (5 O), In at 2.27 Å (5 O)", "Bader_charge_e": -1.22, "spin": 0.65, "is_the_defect's_own_atom": true}, {"atom": "O", "its_metals_(and_how_many_O_each_has)": "Zn at 2.03 Å (4 O), In at 2.14 Å (6 O), In at 2.16 Å (5 O), In at 2.21 Å (5 O)", "Bader_charge_e": -1.26, "spin": 0.11, "from_the_first_Å": 2.68, "is_the_defect's_own_atom": false}], "from_the_chosen_site_Å": 0.05, "film's_change": {"furthest_move": "In by 0.13 Å"}, "atoms_within_3.5_Å_xyz": "N 0.00 0.00 0.00; Zn -1.69 0.78 0.65; In -0.07 -2.14 -0.50; In -0.28 0.98 -1.96; In 2.27 0.08 0.02; O -0.02 -1.10 -2.45; O 1.80 1.53 -1.43; O 2.17 -2.02 -0.38; O -2.31 1.48 -1.22; O 0.05 -2.56 1.58; O 1.80 2.04 1.36; O -1.36 1.62 2.35; O -2.88 -0.56 1.42; Zn -1.48 -1.60 2.45; Zn 0.48 1.89 2.82; In 1.08 3.31 -0.17", "formation_energy_eV": {"r²SCAN": 4.97, "HSE06": 5.09, "DD-PBE0": 5.1, "HISS": 5.26}}, {"charge": "−1", "starting_structures": "23", "it_is": "a nitride ion", "its_anions": [{"atom": "N", "its_metals_(and_how_many_O_each_has)": "Zn at 1.90 Å (3 O), In at 2.12 Å (4 O), In at 2.13 Å (5 O), In at 2.13 Å (5 O)", "Bader_charge_e": -1.54}], "from_the_chosen_site_Å": 0.09, "film's_change": {"furthest_move": "In by 0.21 Å"}, "atoms_within_3.5_Å_xyz": "N 0.00 0.00 0.00; Zn -1.55 0.82 0.75; In 2.10 0.15 0.22; In 0.04 -2.06 -0.52; In -0.19 0.89 -1.92; O 1.91 1.55 -1.36; O 0.15 -1.16 -2.58; O -2.22 1.53 -1.17; O 0.18 -2.54 1.58; O 2.31 -1.96 -0.34; O -2.77 -0.53 1.49; O 1.92 2.12 1.43; Zn -1.33 -1.57 2.45; O -1.28 1.71 2.45; O -2.12 -2.59 -0.94", "its_own_atoms'_wavenumbers_cm⁻¹": [698, 526, 504], "highest_filled_Kohn–Sham_level,_where_it's_over_the_valence_edge_and_lies_at_the_defect,_from_the_conduction_edge_eV": {"r²SCAN": -0.44, "HSE06": -1.31, "DD-PBE0": -1.97, "HISS": -2.07}, "formation_energy_eV": {"r²SCAN": 4.66, "HSE06": 4.43, "DD-PBE0": 4.15, "HISS": 4.24}, "of_which_the_images'_correction_in_r²SCAN_eV": 0.11, "to_add_for_a_free_energy_eV": {"against": "1 bar of N₂ and 0.2 bar of O₂", "100 °C": -0.05}}], "between_the_charges'_forms_in_r²SCAN_Å": {"+1 and 0": 0.8, "+1 and −1": 0.7, "0 and −1": 0.1}, "levels_from_the_conduction_edge_eV": {"(+1/−1)": {"r²SCAN": -0.41, "HSE06": -0.51, "DD-PBE0": -0.8, "HISS": -0.88}, "(+1/0)": {"r²SCAN": -0.5, "HSE06": -0.35, "DD-PBE0": -0.65, "HISS": -0.73}, "(0/−1)": {"r²SCAN": -0.31, "HSE06": -0.66, "DD-PBE0": -0.95, "HISS": -1.02}}, "those_levels_over_the_valence_edge_eV": {"(+1/−1)": {"r²SCAN": 0.42, "HSE06": 1.36, "DD-PBE0": 1.73, "HISS": 1.88}, "(+1/0)": {"r²SCAN": 0.33, "HSE06": 1.51, "DD-PBE0": 1.88, "HISS": 2.03}, "(0/−1)": {"r²SCAN": 0.52, "HSE06": 1.21, "DD-PBE0": 1.58, "HISS": 1.73}}, "correlation_energy_U,_the_second_electron's_level_less_the_first's_eV": {"r²SCAN": 0.19, "HSE06": -0.31, "DD-PBE0": -0.3, "HISS": -0.29}, "stablest_of_these_charges_at_the_conduction_edge,_before_any_hop": {"r²SCAN": "−1", "HSE06": "−1", "DD-PBE0": "−1", "HISS": "−1"}, "those_methods_agree_on_it": true, "formation_energy_of_this_site's_bare_vacancy,_before_any_settling_elsewhere,_by_charge_eV": {"+2": {"r²SCAN": 2.82, "HSE06": 2.89, "DD-PBE0": 3.5, "HISS": 3.91, "HSE06, relaxed": 2.95}}, "energy_of_filling_it_from_½N₂,_with_electrons_at_the_conduction_edge_eV": {"from charge +2 to −1": {"r²SCAN": 1.84, "HSE06": 1.54, "DD-PBE0": 0.65, "HISS": 0.33}}, "notes": ["At charge +1, in r²SCAN, the highest filled level lies over the conduction edge or within 0.3 eV of it, so in a larger cell the band may take its electrons.", "At charge 0, relaxing in HSE06 led to another structure, with a move of 1.1 Å, so that has no value.", "At charge −1, relaxing in HSE06 led to another structure, with a move of 1.1 Å, so that has no value."], "note_on_the_runs": "A run of rough relaxations has up to four, with the time of all and the steps of the longest.", "run_times": ["rough r²SCAN relaxations of a search, in our DFT code, 32 runs (162 atoms): 69 to 1,759 s each on 4 vCPUs (AMD EPYC, Intel Xeon).", "relaxations with a learned potential, and not DFT, 2 runs (162 atoms): 5 to 6 s each on one shared H100.", "r²SCAN relaxation and single point, in our DFT code, 5 runs (162 atoms): 255 to 481 s each on 8 vCPUs (AMD EPYC, AMD EPYC 9755).", "single points in HSE06, DD-PBE0, HISS, with the search for lower states, in our DFT code, 3 runs (162 atoms): 37 to 116 s each on one H100.", "HSE06 relaxation and single point, in our DFT code, 3 runs (162 atoms): 24 to 72 s each on one H100.", "r²SCAN force constants by finite differences, in our DFT code, 3 runs (162 atoms): 219 to 564 s each on 8 vCPUs (AMD EPYC, AMD EPYC 9755).", "the molecule N₂ in each method, with its modes, in our DFT code (2 atoms): 198 s on 8 vCPUs (Intel Xeon).", "the molecule O₂ in each method, in our DFT code (2 atoms): 44 s on one H200.", "rough r²SCAN relaxations of a search, in our DFT code (162 atoms): 57 s on 8 vCPUs (AMD EPYC).", "single points in HSE06, DD-PBE0, HISS, with the search for lower states, in our DFT code (162 atoms): 51 s on one H200.", "HSE06 relaxation and single point, in our DFT code (162 atoms): 19 s on one H200.", "single points in r²SCAN, HSE06, DD-PBE0, HISS, with the search for lower states, in our DFT code (162 atoms): 109 s on one H200.", "single points in HSE06, with the search for lower states, in our DFT code (162 atoms): 41 s on one H200."]}